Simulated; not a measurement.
{"step": "Al(CH3)2Cl* → Al(CH3)2* + Cl*", "covered_by": "Ru*, 24 in the cell, or 22.3 a nm²", "face": "RuAl(100)", "about": "Part of a network of reactions for the thermal atomic layer deposition of RuAl on itself. The slab was cut from the crystal at rev-vdW-DF2's lattice (a = 2.993 Å), and is 8.8 Å thick, with its lowest 57% of atoms held and Al outermost. In rev-vdW-DF2 it had the lowest surface energy of 8 endings of 5 low-index faces that aren't polar, each in its smallest cell, at chemical potentials midway between those of the film's equilibria with its two neighbouring solids. In rev-vdW-DF2's tests of this slab with Cl, CO and an adatom, a finer k-mesh than the energies' moved an energy of adsorption by up to 0.02 eV (0.9%), a wider cell (where the site was the same) by 0.02 eV (0.9%), and more held layers by 0.02 eV (1.2%), where the percentages are of those energies' mean size.", "method": "Plane-wave PAW DFT in our DFT code. rev-vdW-DF2 made the structures and vibrations, from starts that learned potentials proposed, and r²SCAN+rVV10, optB88-vdW and RPBE are single points on those structures. optB88-vdW is close kin to rev-vdW-DF2, so their agreement shows little. RPBE has no dispersion, so it binds large fragments too weakly, to the slab and to each other. A star marks what is adsorbed. Energies are electronic, with no zero-point energy unless they say so. PET-MAD ran with D3 dispersion. The slab is Al48Ru36, with its lowest 48 atoms held, in a cell of 1.07 nm² by 27.5 Å, with a dipole correction. Its k-mesh is 2×2 shifted for structures and 3×3 for energies, which are extrapolated from a Gaussian smearing of 0.2 eV. Each energy had a search for lower electronic states. rev-vdW-DF2's also tested for a magnet, and the other methods have spin only where it found one. In a bond or a structure the slab's atoms are marked (s) and the layer's (l), and z is from the slab's highest atom under the layer alone. Atoms count as bonded within 1.22 times the sum of their covalent radii plus 0.1 Å, and hollows of different stacking aren't told apart. Wavenumbers are with the slab held still, so by the reduced mass the stretch of a bond to one of its atoms is too low, by up to about half where that atom is much the lighter. The layer is held still too, so the stretch of a heavy atom's bond to one of its light atoms can be several times too low. The layer serves as the surface. Its atoms stay near their places in the lowest arrangement found in which all touch the slab, and none of the slab's moves by over about 1.8 Å. Each energy is taken against that layer alone. Whatever the equation names is added to the whole layer. Whether such a layer would form, or last at a process's temperature, isn't tested here. Each reactant and product is at its lowest found, in a cell of its own with the whole layer.", "the_layer_alone_in_rev-vdW-DF2": {"copies_by_their_bonds": {"Ru to 4 Al and 1 Ru": 12, "Ru to 1 Al": 12}, "contacts_of_bonding_length_between_copies": {"Ru–Ru": 96}}, "search": "The learned potential PET-MAD began 18 scans and 40 guesses with the bonds half made, and refined the lowest. Another search began from a low pose of Al(CH3)2Cl* that DFT had relaxed. DFT tried only the lowest few paths, and a lower one may exist. Moves between sites are taken to be faster than the step.", "known_errors": ["Against 15 barriers of small molecules on Ru, Rh, Ir and NiAl, derived from measurements (three are those of functionals that match molecular beams, one of them RPBE), the mean absolute error was 0.41 eV (46% of the mean size) in rev-vdW-DF2, 0.50 (55%) in r²SCAN+rVV10, 0.35 (39%) in optB88-vdW and 0.16 (18%) in RPBE. On average rev-vdW-DF2 put the 7 from the gas 0.56 eV (77%) too low, the 5 splittings on the surface 0.29 eV (31%) too low and the 3 recombinations 0.28 eV (22%) too high. In rev-vdW-DF2, 29 differences between them of over 0.2 eV (0.87 on average) were 58% off, and 86% had the right sign. So rev-vdW-DF2 missed our pass mark (0.2 eV and 25%, with differences under 50% off and 85% right in sign). RPBE met it. Trends between faces are barely tested. No measured case had a halogen, a precursor or a large ligand, or was on Mo or a silicide.", "In all 26 whole reactions that were checked against tabulated enthalpies (of metal halides, carbonyls and RuO₄), all four methods put the way from the gaseous precursor to the film too far uphill, by a mean 1.6 to 1.9 eV a molecule (47% to 57% of the mean size). Their spread doesn't show this error, and how it's shared among the steps is unknown.", "That check is of clean faces. Among spectators only two values were checked, water's binding among O on Ru and CO's barrier to burning among O on Rh (with 0.44 of a layer, against the measured 0.5), and the mean absolute error was 0.18 eV (20% of the mean size) in rev-vdW-DF2, 0.33 (37%) in r²SCAN+rVV10, 0.18 (21%) in optB88-vdW and 0.27 (30%) in RPBE. These are too few for a pass.", "A lower arrangement may exist. A fragment that is no step's reactant has seldom had such a start.", "Of 161 random states and tops on covered faces, a search twice as long from another seed found one lower by over 0.1 eV for 29 (18%), by 1.12 eV at most, and only a higher one for 25. It found one for 1 of the 2 that had none.", "In 14 random cases with no spin in the narrower cells, VASP's r²SCAN+rVV10 gave the saddles' heights over their two ends within 0.008 eV of this program's on average (1.0% of their mean size), and 0.04 eV at worst."], "outcome": "The top is a saddle that was converged on DFT's forces, with a negative curvature along its mode. DFT relaxations from its two sides gave the structures before and after it. Those could stop at 0.05 eV/Å, so either may be a shelf and no true minimum.", "top_above_the_reactants_eV": {"covered": {"rev-vdW-DF2": 0.09, "r²SCAN+rVV10": 0.11, "optB88-vdW": 0.09, "RPBE": 0.07, "range": "0.04 eV, of values near zero (0.02 eV without RPBE)"}, "clean": {"rev-vdW-DF2": 0.54, "r²SCAN+rVV10": 0.67, "optB88-vdW": 0.51, "RPBE": 0.46}}, "top_above_the_free_molecule_eV": {"covered": {"r²SCAN+rVV10": -3.42, "optB88-vdW": -3.48, "RPBE": -1.62, "signs": "agree"}, "clean": {"rev-vdW-DF2": -1.24, "r²SCAN+rVV10": -1.28, "optB88-vdW": -1.28, "RPBE": -0.42}}, "rise_of_the_top_from_the_clean_face_eV": {"r²SCAN+rVV10": -2.14, "optB88-vdW": -2.2, "RPBE": -1.2, "signs": "agree"}, "rates": {"about": "By transition-state theory, at kT/h over the highest in free energy of the top and the two sides, with no tunnelling, diffusion or count of equivalent paths. Where two fragments meet, a constant is per site, and is to be multiplied by both coverages. The adsorbate's atoms vibrate harmonically on a rigid slab, with imaginary modes and those under 50 cm⁻¹ raised to that, which understates the entropy of what is loosely bound. They leave out the layer's own vibrations and the entropy of its arrangements. The products apart have no energy here, so no rise to them is counted.", "°C": [200, 300, 400], "forward": {"rev-vdW-DF2_zero_point_change_to_the_top_eV": -0.01, "rev-vdW-DF2_prefactor_over_the_top_at_300_°C_per_s": "3.5e+12", "log10_rate_constant_per_s": {"rev-vdW-DF2": [11.6, 11.8, 11.9], "r²SCAN+rVV10": [11.4, 11.6, 11.8], "optB88-vdW": [11.7, 11.8, 12.0], "RPBE": [11.9, 12.1, 12.1], "range": [0.5, 0.5, 0.3], "range_without_RPBE": [0.3, 0.2, 0.2]}}}, "in_rev-vdW-DF2": {"apart": {"Al(CH3)2Cl*": "Al to 2 Ru; C to 1 Ru; Cl to 2 Ru", "Al(CH3)2*": "Al to 5 Ru; C to 1 Ru (×2)"}, "along_the_path": {"before": {"eV_against_the_top_on_the_structures_mesh": -0.08, "parting_Al1–Cl10_Å": 2.51, "bonded": "Al to 3 Ru; C to 1 Ru; Cl to 2 Ru"}, "top": {"eV_against_the_top_on_the_structures_mesh": 0.0, "parting_Al1–Cl10_Å": 2.9, "bonded": "Al to 3 Ru; C to 1 Ru; Cl to 2 Ru"}, "after": {"eV_against_the_top_on_the_structures_mesh": -0.16, "parting_Al1–Cl10_Å": 3.28, "bonded": "Al to 4 Ru; C to 1 Ru; Cl to 3 Ru"}}, "at_the_top": {"bonds_to_the_slab_Å": {"Al1–Ru(l)": [2.48, 2.64, 2.81], "C6–Ru(l)": [2.17], "Cl10–Ru(l)": [2.43, 2.47]}, "own_bonds_Å": {"Al1–C2": 1.96, "Al1–C6": 2.31}, "bader_charge_e": 0.27, "bader_charges_e": {"Al1": 1.89, "C2": -0.7, "C6": -0.5, "Cl10": -0.53}, "work_function_eV": {"the_layer_alone": 5.01, "with_it": 4.74}, "moment_of_the_cell_μB": {"the_layer_alone": 0.02, "with_it": 1.22}, "wavenumbers_cm-1": "60i 80 90 107 113 116 132 141 186 225 247 261 414 524 622 646 668 682 1164 1171 1355 1372 1393 1403 2878 2935 2941 2991 3010 3023", "sum_of_the_atoms_moments_without_their_signs_μB": {"about": "Some moments are opposed, so a change in the cell's moment may be one of their order.", "the_layer_alone": 4.5, "with_it": 2.6}, "structure_Å": "Al1 0.00 0.00 4.95; C2 -0.52 0.41 6.80; H3 0.34 0.40 7.50; H4 -1.26 -0.32 7.15; H5 -0.98 1.41 6.84; C6 1.20 -1.92 5.42; H7 1.93 -2.73 5.21; H8 0.36 -2.37 5.97; H9 1.74 -1.21 6.06; Cl10 2.13 1.97 5.16; Ru(l) 1.03 -1.75 3.26; Ru(l) 0.63 2.15 3.26; Ru(l) -1.34 -0.17 2.88; Ru(l) 2.72 0.50 3.26"}}, "doubts": ["Some of these results are doubtful; see the notes after them."], "notes_on_the_results": {"doubts": ["Al(CH3)2Cl* moves distant atoms of the slab or the layer by up to 0.48 Å, so its energy may include a change of the face itself.", "Al(CH3)2Cl* has a moment in r²SCAN+rVV10 that differs from rev-vdW-DF2's by over 2 μB, so that energy may include the slab's own magnetism.", "On PET-MAD 82 of 112 starts of Al(CH3)2Cl* broke up, so it may split as it lands. Its state is only the lowest that stayed whole.", "Al(CH3)2* had the program's warning on its electronic state: changed order.", "In rev-vdW-DF2 2 of 5 starts of Al(CH3)2* didn't stay as they were. The lowest of those became Al(CH3)* + CH3*, 0.46 eV below the given state, which may be short-lived.", "The top had the program's warning on its electronic state: changed order, density in vacuum.", "The layer itself may not last. In rev-vdW-DF2 a structure of it in which a copy rose out of contact with the slab lay 0.42 eV lower, and was set aside.", "The layer alone has a moment in r²SCAN+rVV10 that differs from rev-vdW-DF2's by over 2 μB, so that energy may include the slab's own magnetism."]}, "run_times": ["a search for a fragment's layers with the learned potential PET-MAD (109 atoms): 1,472 s on 16 vCPUs (AMD EPYC).", "anneals by molecular dynamics, and relaxations with a learned potential, and not DFT (108 atoms): 94 s on one shared H100.", "relaxations with a learned potential, and not DFT (108 atoms): 1 s on one shared H100.", "rev-vdW-DF2 relaxation of a slab in our DFT code, 4 runs (108 atoms): 149 to 585 s each on 16 vCPUs (AMD EPYC).", "rev-vdW-DF2 single point on a slab in our DFT code, with a search for lower electronic states, 4 runs (108 to 118 atoms): 185 to 838 s each on 32 vCPUs (AMD EPYC, Intel Xeon).", "a search for a fragment's poses with the learned potential PET-MAD (118 atoms): 1,163 s on 16 vCPUs (Intel Xeon).", "a search for a step's saddles with the learned potential PET-MAD, 2 runs (118 atoms): 622 to 2,403 s each on 16 vCPUs (AMD EPYC, Intel Xeon).", "rev-vdW-DF2 search for a saddle and its ends in our DFT code, with the learned potential PET-MAD choosing the steps, 2 runs (118 atoms): 2,101 to 3,197 s each on 16 vCPUs (AMD EPYC).", "r²SCAN+rVV10 single point on a slab in our DFT code, with a search for lower electronic states, 3 runs (108 to 118 atoms): 234 to 806 s each on 32 vCPUs (AMD EPYC, Intel Xeon).", "optB88-vdW single point on a slab in our DFT code, with a search for lower electronic states, 3 runs (108 to 118 atoms): 193 to 308 s each on 32 vCPUs (AMD EPYC).", "RPBE single point on a slab in our DFT code, with a search for lower electronic states, 3 runs (108 to 118 atoms): 213 to 240 s each on 32 vCPUs (AMD EPYC, Intel Xeon).", "rev-vdW-DF2 single point on a slab in our DFT code, with a search for lower electronic states, 2 runs (108 atoms): 381 to 405 s each on 16 vCPUs (Intel Xeon).", "rev-vdW-DF2 force constants of an adsorbate by finite differences in our DFT code, 2 runs (118 atoms): 1,069 to 3,228 s each on 16 vCPUs (AMD EPYC, Intel Xeon)."]}